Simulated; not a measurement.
{"formula": "MgAlF5", "space_group": "C2/c", "property": "electric field gradients and quadrupole couplings", "method": {"name": "r²SCAN", "program": "dft", "known_error": "In our tests on 74 crystals, 83 quadrupole couplings of various elements lay typically 10% from the measured ones, and within 25% four times in five, though small ones can be far off."}, "notes": ["The gradients are for atoms at rest. Vzz is the tensor's principal value of largest size. A coupling is the size of eQVzz/h, for the isotope's tabulated quadrupole moment Q (Stone, IAEA, INDC(NDS)-0833, 2021). A site's number counts its element's sites in the structure's order.", "The remaining notes are on the crystal's structure and ground state.", "The gap of a halide in r²SCAN is typically 25 to 35% too narrow, by our tests."], "caution": "Some of these results are doubtful; see the notes after them.", "values": {"sites": {"Mg": {"Vzz_1e21_V_per_m2": -2.54, "asymmetry": 0.07, "isotope": "25Mg", "quadrupole_coupling_size_MHz": 12.2, "highest_NQR_line_MHz": 3.66}, "Al": {"Vzz_1e21_V_per_m2": 1.84, "asymmetry": 0.51, "Vzz_axis": "towards a neighbouring F", "isotope": "27Al", "quadrupole_coupling_size_MHz": 6.53, "highest_NQR_line_MHz": 1.87}, "F1": {"Vzz_1e21_V_per_m2": 8.61, "asymmetry": 0.89}, "F2": {"Vzz_1e21_V_per_m2": -6.82, "asymmetry": 1.0}, "F3": {"Vzz_1e21_V_per_m2": 9.75, "asymmetry": 0.08}}}, "structure": {"cell": {"a": 8.145, "b": 5.945, "c": 7.04, "beta": 115.81}, "sites": [["Mg", "4e", 0, 0.4695, 0.25], ["Al", "4a", 0, 0, 0], ["F", "4e", 0, 0.0863, 0.25], ["F", "8f", 0.0193, 0.296, 0.9636], ["F", "8f", 0.2399, 0.0325, 0.6273]], "relaxed_in": "r²SCAN", "starting_structure": "a calculated one from the Open Quantum Materials Database"}, "ground_state": {"method": "r²SCAN", "program": "dft", "energy_above_hull_meV_per_atom": 38, "magnetic_order": "none"}, "notes_on_the_results": {"notes": ["By Löwdin's projections, Al's p orbital along the axis of Vzz holds 0.36 electrons, and the two across it 0.37 each on average. These counts move charge from anions to cations, so they compare only between sites with like neighbours, and to about 0.03 electron. In our tests an imbalance of under 0.2 electron followed the gradient poorly.", "Where the asymmetry is near 1, Vzz's sign and axis say little."]}, "run_times": {"this_property": ["r²SCAN single point with electric field gradients (14 atoms, 264 k-points): 10 s on 4 vCPUs (AMD EPYC).", "r²SCAN single point (14 atoms, 264 k-points): 16 s on 4 vCPUs (AMD EPYC).", "Together these used 1.7 vCPU-minutes."]}}